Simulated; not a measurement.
{"formula": "K2Co2PdSe4", "space_group": "Fmmm", "property": "effective masses", "method": {"name": "r²SCAN without spin–orbit coupling or phonons, as the bare bands' conductivity masses, averaged over each edge's carriers at 300 K", "program": "The DFT code and BoltzTraP2 26.3.1", "known_error": "We have no test on magnets or on bands as narrow as its holes', whose masses depend strongly on the functional, and whose real carriers often hop as small polarons."}, "notes": ["A carrier's mass is the harmonic mean over directions.", "The distance to the next band is the least at one k-point, among the states within 0.1 eV of the edge.", "The moments are held in their order, which a real crystal may have lost at 300 K. Another order, even of nearly the same energy, can halve or double a heavy mass.", "Coordinates of k are in the reciprocal axes of the conventional cell.", "The remaining notes are on the crystal's structure and ground state.", "r²SCAN's large moments can open a gap in a chalcogenide or pnictide of Fe, Co or Ni that is really a metal, as FeSe is, though a real gap may also be over twice as wide.", "r²SCAN can choose the wrong magnetic order, or give one to a crystal that really has none."], "caution": "Some of these results are doubtful; see the notes after them.", "structure": {"cell": {"a": 6.084, "b": 10.632, "c": 13.532}, "sites": [["K", "8i", 0, 0, 0.347], ["Co", "8e", 0.25, 0.25, 0], ["Pd", "4a", 0, 0, 0], ["Se", "16m", 0, 0.1747, 0.1195]], "relaxed_in": "r²SCAN", "starting_structure": "a calculated one, made by putting other elements into a structure from the Materials Project or the Crystallography Open Database and relaxing it with the learned potential PET-OMat"}, "values": {"electron_mass_mₑ": 0.85, "electron_masses_by_direction_mₑ": {"along a": 0.5, "along c": 0.96, "along b": 2.0}, "electron_density_of_states_mass_mₑ": 1.6, "effective_density_of_conduction_states_at_300_K_per_cm3": 5e+19, "conduction_bottom_at": "near k = (0.41, 0.37, 1)", "distance_to_the_next_conduction_band_of_its_spin_eV": 0.58, "hole_mass_mₑ": 4.0, "hole_masses_by_direction_mₑ": {"along b": 2.5, "along a": 4.0, "along c": 12}, "hole_density_of_states_mass_mₑ": 7.1, "effective_density_of_valence_states_at_300_K_per_cm3": 4.7e+20, "valence_top_at": "Γ", "distance_to_the_next_valence_band_of_its_spin_eV": 0.13}, "ground_state": {"method": "r²SCAN", "program": "dft", "energy_above_hull_meV_per_atom": 66, "magnetic_order": "antiferromagnetic"}, "notes_on_the_results": {"notes": ["HSE06 puts the conduction bottom near k = (0.39, 0.47, 1), so the electrons' masses may differ from these.", "HSE06 puts the valence top at zone-boundary point k = (0, 1, 1), so the holes' masses may differ from these.", "The gap of these bands, 0.59 eV, is well under HSE06's, 1.60, but HSE06 can overstate the gaps of such compounds, so either may be the nearer.", "The real crystal may be a metal, without these band edges.", "The remaining notes are on the crystal's structure and ground state.", "Against the structure on which the magnetic orders were first compared, the lowest one's relaxation strains the crystal by up to 2.6%."]}, "run_times": {"this_property": ["r²SCAN single point with band energies, 7 runs (9 atoms, 192 k-points, spin-polarised): from 13 s (bands at 1 k-point) to 43 s (bands at 258 k-points) on 16 vCPUs (Intel Xeon), summing to 3.5 min.", "BoltzTraP2, band interpolation and Boltzmann transport (9 atoms, 8 bands, 635 irreducible k-points): 29 s on 4 vCPUs (Intel Xeon).", "Together these used 58 vCPU-minutes."]}}